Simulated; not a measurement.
{"formula": "Be(H2PO2)2", "space_group": "P4_12_12", "property": "spin–orbit splittings at the band edges", "method": {"name": "r²SCAN with spin–orbit coupling", "program": "dft", "known_error": "In our tests on 11 semiconductors with no atom heavier than tellurium, r²SCAN's split-off energies were typically 5% under the measured ones (in Carrier and Wei, arXiv:cond-mat/0403409), while its gaps are usually too narrow, and its spin splittings have had only one test against measurement (Sakano et al., arXiv:1205.3005)."}, "notes": ["The bands, and so the gap, were made self-consistent with spin–orbit coupling, with no atom moved.", "The remaining notes are on the crystal's structure and ground state.", "The gap in r²SCAN+rVV10 is typically 20 to 30% too narrow, by our tests."], "values": {"r²SCAN_gap_without_the_coupling_eV": 6.5, "r²SCAN_gap_with_the_coupling_eV": 6.5, "valence_top_at": "Γ", "conduction_bottom_at": "Γ", "valence_spin_splitting_meV": 0, "valence_spin_splitting_coefficient_α_eV_Å": "under 0.05", "conduction_spin_splitting_meV": 0, "conduction_spin_splitting_coefficient_α_eV_Å": "under 0.05"}, "structure": {"cell": {"a": 4.998, "c": 19.024}, "sites": [["Be", "4a", 0.01, 0.01, 0], ["H", "8b", 0.0075, 0.1623, 0.1851], ["H", "8b", 0.018, 0.4378, 0.3543], ["P", "8b", 0.0036, 0.4411, 0.1752], ["O", "8b", 0.0565, 0.2197, 0.9362], ["O", "8b", 0.0617, 0.7113, 0.9715]], "relaxed_in": "r²SCAN+rVV10", "starting_structure": "a measured one from the Crystallography Open Database"}, "ground_state": {"method": "r²SCAN+rVV10", "program": "dft", "energy_above_hull_meV_per_atom": 32, "magnetic_order": "none"}, "notes_on_the_results": {"notes": ["Without the coupling, neither edge is a threefold level that lies clear of the other bands, so no split-off energy is given.", "Spins at the valence edge: the band's two branches lie within 1 meV of each other. Near Γ they have no splitting that is linear in k, or one with a coefficient under 0.05 eV Å. The fit gives about 0.008, which is too small to be resolved here.", "Spins at the conduction edge: the band's two branches lie within 1 meV of each other. Near Γ they have no splitting that is linear in k, or one with a coefficient under 0.05 eV Å. The fit gives about 0.008, which is too small to be resolved here.", "The remaining notes are on the crystal's structure and ground state.", "Its volume ends 6% smaller than in the measured structure from which it began. The calculation leaves out thermal and zero-point expansion."]}, "run_times": {"this_property": ["r²SCAN single point (44 atoms, 32 k-points): 18 s on 4 vCPUs (AMD EPYC).", "r²SCAN single point (44 atoms, 98 k-points): 16 s on 16 vCPUs (AMD EPYC).", "r²SCAN single point with band energies (44 atoms, 32 k-points, bands at 26 k-points): 21 s on 16 vCPUs (AMD EPYC).", "r²SCAN single point with band energies (44 atoms, 32 k-points, bands at 3 k-points): 21 s on 4 vCPUs (AMD EPYC).", "r²SCAN+SOC single point with band energies (44 atoms, 32 k-points, with a search for the band edges over many further k-points): 1.7 min on 16 vCPUs (AMD EPYC).", "Together these used 39 vCPU-minutes."]}}